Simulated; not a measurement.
{"formula": "BaMgBiF", "space_group": "P4/nmm", "property": "surface energy and band edges", "of": {"face": "(1 0 1)", "termination": "Bi, with MgF at 0.78 Å beneath it as cut"}, "method": {"name": "r²SCAN+rVV10 on a slab, with HSE06 for the band edges that are marked so", "program": "dft", "known_error": "In our tests on ten faces, ionisation energies were on average 0.4 eV off in HSE06 and 0.8 in r²SCAN, and up to 1.1 and 1.7 too low (MgO), and seven faces' affinities 0.3 and 0.4 eV off on average, and up to 0.9 and 1.2; the surface energy is untested."}, "notes": ["The band edges are the crystal's own, and leave out the face's states in the gap.", "The cut breaks 8.0 Ba–Bi (3.74 Å), 4.0 Ba–F (2.67 Å) and 4.0 Mg–Bi (2.94 Å) bonds per nm², besides 4.0 Mg–Mg (3.29 Å) contacts, for the two new faces together.", "The slab is bare and stoichiometric. A learned potential (PET-OMat) chose its cut and starting positions, from which r²SCAN+rVV10 relaxed it, with its middle held. A reconstruction may have been missed.", "The remaining notes are on the crystal's structure and ground state.", "Without spin–orbit coupling, the gap in r²SCAN+rVV10 of a compound of Pb, Bi or Po can be far wider than the real one, as it is in PbTe and Bi₂Te₃.", "With spin–orbit coupling a gap in r²SCAN+rVV10 is usually too narrow, so it needn't be nearer the real one than the gap without."], "caution": "Some of these results are doubtful; see the notes after them.", "values": {"surface_energy_J_per_m2": 0.71, "ionisation_energy_eV": 4.56, "electron_affinity_eV": 3.21, "ionisation_energy_hse06_eV": 4.64, "electron_affinity_hse06_eV": 3.14, "gap_at_face_eV": 1.03, "filled_surface_states_above_valence_top_eV": 0.31, "tensile_surface_stress_averaged_over_directions_N_per_m": 0.2, "outer_atoms_move_out_from_slab_middle_A": {"Bi": 0.09}}, "structure": {"origin_choice": 2, "cell": {"a": 4.656, "c": 9.748}, "sites": [["Ba", "2c", 0.25, 0.25, 0.3655], ["Mg", "2a", 0.75, 0.25, 0], ["Bi", "2c", 0.25, 0.25, 0.8156], ["F", "2b", 0.75, 0.25, 0.5]], "relaxed_in": "r²SCAN+rVV10", "starting_structure": "a calculated one, made by putting other elements into a structure from the Materials Project or the Crystallography Open Database and relaxing it with the learned potential PET-OMat", "slab": {"atoms": 40, "thickness_A": 21.0, "surface_cell": {"a": 4.66, "b": 10.8, "gamma": 90.0}}}, "ground_state": {"method": "r²SCAN+rVV10", "program": "dft", "energy_above_hull_meV_per_atom": 0, "magnetic_order": "none"}, "notes_on_the_results": {"notes": ["Those differ slightly, which adds to the error of any difference between the runs, and can by itself fail a check.", "The values leave out spin–orbit coupling, which takes the crystal's gap from 1.35 to 0.79 eV, and can move both band edges.", "Another cut of this face gives 0.66 J/m²."]}, "run_times": {"this_property": ["The learned potential PET-OMat, first guess at the structure, which DFT may not use (8 atoms): 7 s on 4 vCPUs (AMD EPYC).", "The learned potential PET-OMat, screening and relaxations of candidate slabs, 4 runs (at most 128 atoms): from 25 s (1 face) to 3.3 min (12 faces) on 16 vCPUs (AMD EPYC), summing to 5.2 min.", "r²SCAN+rVV10 relaxation in a fixed cell, 8 runs (8 k-points, cell with vacuum): from 18 s (24 atoms, 5 steps) to 49 s (40 atoms, 6 steps) on 16 vCPUs (AMD EPYC), summing to 4.2 min.", "r²SCAN+rVV10 single point, 9 runs: from 13 s (24 atoms, 10 k-points, cell with vacuum) to 30 s (48 atoms, 10 k-points, cell with vacuum) on 16 vCPUs (AMD EPYC), summing to 2.9 min.", "r²SCAN+rVV10 single point, 8 runs: from 8 s (8 atoms, 90 k-points) to 33 s (24 atoms, 6 k-points, cell with vacuum) on 4 vCPUs (AMD EPYC), summing to 2.5 min.", "r²SCAN+rVV10 single point with band energies, 4 runs (bands at 18 k-points, cell with vacuum): from 32 s (40 atoms, 15 k-points) to 70 s (40 atoms, 10 k-points) on 16 vCPUs (AMD EPYC), summing to 3.3 min.", "r²SCAN+rVV10 single point with band energies, 2 runs (8 atoms, bands at 1 k-point): 7 s (75 k-points) and 8 s (64 k-points) on 4 vCPUs (AMD EPYC).", "HSE06 single point (8 atoms, 64 k-points): 16 s on 16 vCPUs (AMD EPYC).", "HSE06 single point, 4 runs (cell with vacuum): from 28 s to 47 s (both of those: 24 atoms, 6 k-points) on 16 vCPUs (AMD EPYC), summing to 2.4 min.", "r²SCAN+rVV10 single point, 2 runs (48 atoms, cell with vacuum): 2.2 min (16 k-points) and 3.8 min (81 k-points) on 16 vCPUs (AMD EPYC).", "Together these used 6.7 vCPU-hours.", "These runs were for 5 cuts of its faces together."]}}